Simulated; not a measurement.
{"formula": "Nb10Si3B3", "space_group": "Fmm2", "property": "electric field gradients and quadrupole couplings", "method": {"name": "r²SCAN", "program": "dft", "known_error": "In our tests on 74 crystals, 83 quadrupole couplings of various elements lay typically 10% from the measured ones, and within 25% four times in five, though small ones can be far off."}, "notes": ["The gradients are for atoms at rest. Vzz is the tensor's principal value of largest size. A coupling is the size of eQVzz/h, for the isotope's tabulated quadrupole moment Q (Stone, IAEA, INDC(NDS)-0833, 2021). A site's number counts its element's sites in the structure's order."], "values": {"sites": {"Nb1": {"Vzz_1e21_V_per_m2": -4.61, "asymmetry": 0.08, "isotope": "93Nb", "quadrupole_coupling_size_MHz": 35.7, "highest_NQR_line_MHz": 5.94}, "Nb2": {"Vzz_1e21_V_per_m2": -4.76, "asymmetry": 0.23, "isotope": "93Nb", "quadrupole_coupling_size_MHz": 36.8, "highest_NQR_line_MHz": 6.12}, "Nb3": {"Vzz_1e21_V_per_m2": 5.7, "asymmetry": 0.53, "isotope": "93Nb", "quadrupole_coupling_size_MHz": 44.1, "highest_NQR_line_MHz": 7.18}, "Nb4": {"Vzz_1e21_V_per_m2": -4.2, "asymmetry": 0.3, "isotope": "93Nb", "quadrupole_coupling_size_MHz": 32.5, "highest_NQR_line_MHz": 5.37}, "Si1": {"Vzz_1e21_V_per_m2": 2.52, "asymmetry": 0.72}, "Si2": {"Vzz_1e21_V_per_m2": 1.33, "asymmetry": 0.2}, "B1": {"Vzz_1e21_V_per_m2": 0.5, "asymmetry": 0.69, "Vzz_axis": "along c (towards a neighbouring Si)", "isotope": "11B", "quadrupole_coupling_size_MHz": 0.494, "highest_NQR_line_MHz": 0.266}, "B2": {"Vzz_1e21_V_per_m2": 0.61, "asymmetry": 0.06, "Vzz_axis": "along a (towards a neighbouring B)", "isotope": "11B", "quadrupole_coupling_size_MHz": 0.597, "highest_NQR_line_MHz": 0.299}}}, "structure": {"cell": {"a": 8.94, "b": 11.705, "c": 8.987}, "sites": [["Nb", "8c", 0, 0.1383, 0], ["Nb", "8c", 0, 0.1418, 0.3291], ["Nb", "8d", 0.2463, 0, 0.9171], ["Nb", "16e", 0.1732, 0.1415, 0.6734], ["Si", "4a", 0, 0, 0.5497], ["Si", "8b", 0.25, 0.25, 0.422], ["B", "4a", 0, 0, 0.7918], ["B", "8d", 0.1136, 0, 0.1678]], "relaxed_in": "r²SCAN", "starting_structure": "a calculated one from the Materials Project"}, "ground_state": {"method": "r²SCAN", "program": "dft", "energy_above_hull_meV_per_atom": 10, "magnetic_order": "none"}, "notes_on_the_results": {"notes": ["By Löwdin's projections, B1's p orbital along the axis of Vzz holds 0.82 electrons, and the two across it 0.94 each on average; B2's p orbital along the axis of Vzz holds 0.79 electrons, and the two across it 0.92 each on average. These counts move charge from anions to cations, so they compare only between sites with like neighbours, and to about 0.03 electron. In our tests an imbalance of under 0.2 electron followed the gradient poorly.", "At Nb1, Nb2, Nb3, Nb4, Si1 and Si2, a coarser mesh of k-points may change the gradient by up to a quarter, or by 0.04 × 10²¹ V/m² where it is small."]}, "run_times": {"this_property": ["r²SCAN single point with electric field gradients, 2 runs (16 atoms): 18 s (432 k-points) and 20 s (800 k-points) on 16 vCPUs (AMD EPYC).", "r²SCAN single point (16 atoms, 432 k-points): 25 s on 16 vCPUs (AMD EPYC).", "Together these used 17 vCPU-minutes."]}}